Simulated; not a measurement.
{"formula": "FePt3", "space_group": "Cmmm", "property": "magnetic moments under pressure", "method": {"name": "r²SCAN, from cells of slightly less and more volume with the shape and atoms relaxed, at 0 K", "program": "dft", "known_error": "In our tests of r²SCAN on three strongly magnetic metals, the net moment's fall with pressure was within 12% of the measured one in two of them, but three times too small in YFe₂, and in 29 crystals whose d ln m/d ln V was 1 or more, another meta-GGA found no magnetic order in half, and typically differed by a factor of two in the rest."}, "notes": ["The values leave out spin–orbit coupling.", "The remaining notes are on the crystal's structure and ground state.", "r²SCAN puts the magnetic metals Cr, Fe and Co too low in energy beside many of their compounds, so one that has been made can seem unstable, most of all where that element is among its competing phases.", "r²SCAN can give a metal moments that are too large, or that the real one lacks, and can choose the wrong order."], "structure": {"cell": {"a": 5.472, "b": 7.787, "c": 2.765}, "sites": [["Fe", "2a", 0, 0, 0], ["Pt", "2b", 0.5, 0, 0], ["Pt", "4f", 0.25, 0.25, 0.5]], "relaxed_in": "r²SCAN", "starting_structure": "a calculated one from the Alexandria database"}, "values": {"log_moment_slope_with_log_volume": 0.48, "hydrostatic_bulk_modulus_GPa": 243}, "ground_state": {"method": "r²SCAN", "program": "dft", "energy_above_hull_meV_per_atom": 79, "magnetic_order": "ferromagnetic"}, "notes_on_the_results": {"notes": ["With 2% less and more volume (steps of 0.02 in ln V), and the shape and atoms relaxed, in the same magnetic order, the pressure changes by +5.10 and −4.60 GPa, which is a bulk modulus of 243 GPa. Each 1% of volume changes a by 0.33%, b by 0.33% and c by 0.34%.", "The integral of the spin density's size, which is 1.20 μB per atom, changes by −1.00% when squeezed and by +0.94% when stretched, so d ln m/d ln V is 0.48. The net moment changes by −0.044 and +0.042 μB per formula unit.", "The remaining notes are on the crystal's structure and ground state.", "The crystal lies 79 meV per atom above another structure of this formula, a measured one (COD 9013737) in space group Pm-3m."]}, "run_times": {"this_property": ["r²SCAN relaxation in a fixed cell, 8 runs (4 atoms, 3,456 k-points, spin-polarised, 1 step): 20 to 29 s each on 16 vCPUs (Intel Xeon), summing to 3.1 min."]}}